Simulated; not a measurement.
{"property": "capture of carriers at a defect's level", "host": "wurtzite AlN", "formula": "AlN", "space_group": "P6_3mc", "defect": "C on a site of N next to C on a site of N", "symbol": "C_N–C_N", "level": "(+3/+2)", "method": "Every value is calculated by DFT, and not measured, in our plane-wave PAW DFT code. Each is under its method's name: the screened hybrid HSE06; DD-r²SCAN, which is r²SCAN with a share of 1/ε∞ = 0.236 of unscreened exact exchange; the middle-range hybrid HISS; or plain r²SCAN, whose gap is too narrow. The cell has 160 sites, on r²SCAN's lattice, with one mean-value k-point and smooth cutoffs centred on 480 eV (HSE06 and HISS) and 510 eV (DD-r²SCAN and r²SCAN). Each charge's start came from a search of many sites, shapes and spins in r²SCAN and HSE06, on an earlier build. HSE06 relaxed those starts. To find two states that a downhill path joins, one charge's structure is then given the other charge and relaxed. Each method relaxed both states at those spins, and followed each along the line through the minima, with closed shells kept unpolarised. Lower electronic states were searched for at both minima's structures, and not at the other points. The points take a looser SCF tolerance than the default, which moved a test's energy by under 0.2 meV. Where the carrier leaves its orbital on the defect, the difference of the two curves is extended as a straight line. Levels have Kumagai and Oba's correction (Phys. Rev. B 89, 195205), and count from that method's own band edges. The ions beyond the cell are added, as a second vibration that a point charge displaces, to the relaxation energies, Huang–Rhys factors, light, barriers and cross-sections. Cross-sections follow Alkauskas, Yan and Van de Walle (Phys. Rev. B 90, 075202), on each method's anharmonic curves. All take HSE06's electron–phonon coupling with the bands within 26 meV of the edge, uncorrected for the cell's charge, and a point charge's Sommerfeld factor at HSE06's harmonic mean mass. That analysis is by our own code. There is no spin–orbit coupling, dispersion term, vibrational entropy or narrowing of the gap by vibrations.", "lab_check": {"result": "This kind missed most of the marks that were set before it was compared with measurements. Only its levels passed. The figures are HSE06's, mostly for Si, Ge and GaN, and no gate oxide or silicon nitride was checked.", "levels": "Passed in HSE06 and DD-r²SCAN, and missed in the other two. 55 of 57 were found, and missed by 0.13 eV on average (10% of the gap), and by up to 0.67. DD-r²SCAN's missed by 0.13, HISS's by 0.18 and r²SCAN's by 0.28. Differences within a host missed by 0.14 eV, which is 90% of their mean size, though those over 0.2 eV had the right sign in 93% of pairs. The only three in oxides (Ga₂O₃ and ZnO) were all about 0.4 eV too shallow (34 to 71% of their depth). HSE06's gaps of GaN and AlN are 8% too narrow, and the other hybrids' 5 to 16% too wide. Oxides' gaps may be further off.", "relaxation_energies": "Missed. 20 were too large by 0.17 eV on average (53% of the measured mean), as an offset and not a factor, and the other hybrids' were larger still. In GaN about 0.07 eV of that comes from how the measured ones are defined. Changes within a host were good to 28%, and those over 0.1 eV had the right sign in 96% of pairs. Ten phonon energies were 37% too low, largely as they leave out the ions beyond the cell.", "light": "Missed. All 16 energies were too low, by 0.45 eV on average (17%; DD-r²SCAN's missed by 12% and HISS's by 11%) and by up to 1.3 in ZnO, though changes over 0.2 eV within a host all had the right sign. Ten widths in GaN were within 11% on average, but their order was unreliable.", "cross_sections": "Missed badly. 30 of 44 got a value. The 16 that release under three times their relaxation energy were off by a median factor of 10, and by up to 10⁵. The other 14 were off by a median factor of about 6,000, and by up to 10¹⁰ or more, nearly all too low, as were all 7 at attractive centres.", "barriers": "Missed. The cross-sections' own had a value for only 11, which missed by 0.02 eV on average, or as much as their size. Of the 16 classical barriers on the curves, 8 were under 0.1 eV, and the rest were 0.12 to 2.3 eV. So a high barrier or a small cross-section here doesn't show that the real capture is slow."}, "known_error": "A random sample, of 69 levels of 25 defects, was repeated in HSE06 in a cell about twice as large, at one k-point. In gaps over 2 eV the levels moved by 0.3% of the gap on average, the relaxation energies by 1.5% of their mean and the barriers by 5% of theirs. In narrower gaps those were 1.3%, 7% and 27%, the last mostly in a few cases. Cross-sections typically moved under twofold, but at worst by over 10⁵ (in Ge). By the later, fuller set of those repeats, about one in nine distances between the minima, and one in seven Huang–Rhys factors, moved by 10% or more. Searching 26 crossings in all coordinates changed their barriers by about 20% of their mean, and lowered 5 by over 0.1 eV. In a small cell, VASP's HSE06 repeated 172 sums of the two relaxation energies to 0.3% of their mean in the wider gaps, and to 0.5% in the narrower. In one more it ended in another electronic state, and was 55% higher. A barrier that rests on an extended curve is rough. Searching 61 defects again, with three times the random moves, found a lower state at 7 of their 183 stable charges (4%).", "definitions": "Q is the mass-weighted distance along the straight line from the higher charge's minimum (x = 0) to the lower's (x = 1). A charge's relaxation energy is its energy at the other's structure above its own minimum. Its phonon energy is from the cell's curvature along Q about that minimum, and its Huang–Rhys factor counts the phonons in its relaxation. A barrier on the curves is the least classical energy at which the two states meet, with the carrier at its band's edge. Tunnelling or a crossing off the line can make a real activation energy far lower, and a repulsive centre's field adds to it. Marcus's is (released − λ)²/4λ, for the mean relaxation energy λ, where the two are within twofold. A capture is inverted if it releases more than the final charge's relaxation energy. Light's energies are vertical ones, between the level and that band's edge. They're given where they lie in the gap and both charges keep the carrier on the defect, and don't show that it glows. A width is at half height, for a Gaussian. It takes one vibration along the line for all those in the cell, and so is narrower than they would give wherever soft and stiff ones both take part. A cross-section is for direct capture by many phonons alone, into one final structure, and is the coefficient over √(3kT/m), with the density-of-states mass. It leaves out capture through excited or hydrogen-like states, other vibrations, Auger capture and light, so a real one can be far larger. The carrier is taken to be in its band, though many oxides trap holes by themselves. A host's atom between the sites, with an empty site beside it, has sometimes just swung aside by about 1 Å, with its bonds whole. A small v is a vacancy.", "notes_with_values_in_HSE06_unless_they_name_another_method": ["Some of these results are doubtful; see the notes after them."], "band_gap_eV": {"HSE06": 5.59, "DD-r²SCAN": 6.65, "HISS": 6.62, "r²SCAN": 4.91}, "level_above_valence_band_eV": {"HSE06": 1.23, "DD-r²SCAN": 1.77, "HISS": 1.68, "r²SCAN": 0.74}, "distance_between_the_minima_u½Å": {"HSE06": 5.04, "DD-r²SCAN": 5.02, "HISS": 4.94, "r²SCAN": 4.93}, "longest_move_of_an_atom_Å": {"HSE06": 0.68, "DD-r²SCAN": 0.68, "HISS": 0.68, "r²SCAN": 0.67}, "part_of_each_relaxation_energy_from_ions_beyond_the_cell_eV": 0.2, "states": [{"charge": 3, "net_spin_μB": 1, "structure_in_HSE06": "One C lies 0.63 Å from a 4-fold site of N, with 1 C at 1.33 Å and 4 Al at 2.05 to 2.39 Å. One C lies between the sites, with 1 C at 1.33 Å and 4 Al at 1.94 to 2.30 Å. A 4-fold site of N is empty, 2.44 Å from the C and 1.12 Å from the C. Those two atoms are 1.33 Å apart. Of the host's other atoms, these have drawn together: Al–N from 3.08 to 2.20 Å and Al–N from 3.08 to 2.20 Å.", "relaxation_energy_eV": {"HSE06": 1.18, "DD-r²SCAN": 1.2, "HISS": 1.19, "r²SCAN": 1.18}, "phonon_energy_meV": {"HSE06": 28, "DD-r²SCAN": 28, "HISS": 28, "r²SCAN": 29}, "Huang_Rhys_factor": {"HSE06": 37.0, "DD-r²SCAN": 37.0, "HISS": 38.0, "r²SCAN": 36.0}}, {"charge": 2, "net_spin_μB": 0, "structure_in_HSE06": "One C lies between the sites, with 1 C at 1.45 Å and 2 Al at 1.92 to 1.96 Å. One C lies 0.52 Å from a 4-fold site of N, with 1 C at 1.45 Å and 4 Al at 1.93 to 2.36 Å. A 4-fold site of N is empty, 1.12 Å from the C and 2.56 Å from the C. Those two atoms are 1.45 Å apart.", "relaxation_energy_eV": {"HSE06": 1.05, "DD-r²SCAN": 1.12, "HISS": 1.19, "r²SCAN": 0.98}, "phonon_energy_meV": {"HSE06": 30, "DD-r²SCAN": 31, "HISS": 33, "r²SCAN": 27}, "Huang_Rhys_factor": {"HSE06": 30.0, "DD-r²SCAN": 31.0, "HISS": 32.0, "r²SCAN": 30.0}}], "electron_capture": {"reaction": "C_N–C_N(+3) + e⁻ → C_N–C_N(+2)", "centre": "attractive", "energy_released_eV": {"HSE06": 4.37, "DD-r²SCAN": 4.88, "HISS": 4.94, "r²SCAN": 4.17}, "barrier_rests_on_an_extended_curve_in": "HSE06, DD-r²SCAN and HISS", "barrier_on_the_curves_eV": {"HSE06": "over 2.5", "DD-r²SCAN": "over 2.5", "HISS": "over 2.5", "r²SCAN": "over 2.5"}, "Marcus's_barrier_eV": {"HSE06": 2.37, "DD-r²SCAN": "over 2.5", "HISS": "over 2.5", "r²SCAN": 2.2}, "emitted_light_eV": {"HSE06": 3.32, "DD-r²SCAN": 3.77, "HISS": 3.75, "r²SCAN": 3.19}, "its_width_at_0_K_eV": {"HSE06": 0.41, "DD-r²SCAN": 0.42, "HISS": 0.42, "r²SCAN": 0.41}, "absorbed_light_that_frees_the_carrier_eV": {"HSE06": 5.55, "DD-r²SCAN": 6.09, "HISS": 6.13}, "doubts_on_the_cross_section": "In HSE06 the capture releases over three times its relaxation energy, where one vibration gives far too little, and other routes usually take over. An attractive centre often captures much faster through its hydrogen-like states.", "direct_multiphonon_cross_section_at_300_K_cm²": {"HSE06": "under 1e-24", "DD-r²SCAN": "under 1e-24", "HISS": "under 1e-24", "r²SCAN": "under 1e-24"}, "in_HSE06": {"coupling_eV_per_u½Å": 0.0081, "coupling_taken_at": "C_N–C_N(+2)", "Sommerfeld_factor_at_300_K": 33.0}}, "hole_capture": {"reaction": "C_N–C_N(+2) + h⁺ → C_N–C_N(+3)", "centre": "repulsive", "energy_released_eV": {"HSE06": 1.23, "DD-r²SCAN": 1.77, "HISS": 1.68, "r²SCAN": 0.74}, "barrier_on_the_curves_eV": {"HSE06": 0.0, "r²SCAN": 0.08}, "Marcus's_barrier_eV": {"HSE06": 0.0, "DD-r²SCAN": 0.08, "HISS": 0.05, "r²SCAN": 0.03}, "emitted_light_eV": {"DD-r²SCAN": 0.56, "HISS": 0.49}, "its_width_at_0_K_eV": {"DD-r²SCAN": 0.41}, "absorbed_light_that_frees_the_carrier_eV": {"HSE06": 2.27, "DD-r²SCAN": 2.88, "HISS": 2.86, "r²SCAN": 1.72}, "doubts_on_the_cross_section": "A point charge overstates the repulsion of so heavy or weakly screened a carrier.", "direct_multiphonon_cross_section_at_300_K_cm²": {"HSE06": 9.2e-20, "DD-r²SCAN": 2.8e-21, "HISS": 6.2e-21, "r²SCAN": 6.4e-21}, "its_range_among_the_hybrids_in_decades": 1.5, "in_HSE06": {"coupling_eV_per_u½Å": 0.016, "coupling_taken_at": "C_N–C_N(+3)", "Sommerfeld_factor_at_300_K": 4.3e-06, "coefficient_at_300_K_cm³_per_s": 8.5e-13, "cross_section_cm²": {"150 K": 2.3e-21, "450 K": 4.8e-19}, "its_activation_energy_near_300_K_eV": 0.12}}, "agreement_between_methods": {"the_level_lies": {"in the gap's lower half": "HSE06, DD-r²SCAN, HISS and r²SCAN"}, "the_lower_barrier_on_the_curves_is": {"the hole's": "HSE06, DD-r²SCAN, HISS and r²SCAN"}, "the_electron's_capture_is": {"inverted": "HSE06, DD-r²SCAN, HISS and r²SCAN"}, "the_hole's_capture_is": {"inverted": "HSE06, DD-r²SCAN and HISS", "not inverted": "r²SCAN"}, "range_of_λ_among_the_hybrids_as_percent_of_its_mean": 6}, "atoms_in_HSE06": {"orbital_that_takes_the_carrier": "By Löwdin's projections at x = 0.5 and one k-point, which can make like atoms differ, it has 30% on C1 (mostly p), 27% on C2 (mostly p), 10% on Al1 (mostly p) and 6% on Al2 (mostly p), and 1% on the half of the atoms that is furthest from the defect.", "bonds_and_near_distances_that_change_most_Å_from_+3_to_+2": ["Al7–C2 3.611 → 2.357", "Al7–N2 2.201 → 3.047", "Al5–C1 2.360 → 2.838", "Al6–C1 2.394 → 2.829", "Al2–C2 2.295 → 2.701", "Al1–N1 2.197 → 2.528"], "columns": "atom | place at x = 0, in Å from the defect's middle | move to x = 1, in Å | moments at x = 0 and 1, in μB | Bader charges likewise", "nearest_atoms": ["C1 | 0.01 0.77 0.99 | -0.01 -0.36 -0.33 | 0.28 0.00 | -1.22 -1.36", "C2 | 0.00 -0.13 0.00 | 0.00 -0.26 -0.55 | 0.25 0.00 | -1.34 -1.88", "Al1 | 0.00 1.43 -1.14 | 0.00 0.07 0.23 | 0.11 0.00 | 2.45 2.45", "Al2 | 0.00 -0.92 2.16 | 0.00 0.00 -0.05 | 0.08 0.00 | 2.47 2.46", "Al3 | -1.67 -1.59 -0.26 | 0.03 -0.02 -0.04 | 0.03 0.00 | 2.46 2.46", "Al4 | 1.67 -1.60 -0.26 | -0.04 -0.02 -0.04 | 0.03 0.00 | 2.46 2.46", "Al5 | 1.64 2.09 2.07 | 0.09 0.06 0.02 | 0.02 0.00 | 2.45 2.42", "Al6 | -1.66 2.10 2.08 | -0.07 0.04 0.00 | 0.02 0.00 | 2.45 2.42", "Al7 | -0.01 -0.64 -3.57 | 0.00 0.08 0.68 | 0.01 0.00 | 2.46 2.45", "N1 | 0.00 1.21 -3.33 | 0.00 0.03 -0.10 | 0.01 0.00 | -2.51 -2.50", "N2 | -0.01 -0.62 -5.77 | 0.00 -0.01 -0.17 | 0.00 0.00 | -2.51 -2.48"]}, "curves_in_HSE06": {"columns": "x | Q in u½Å | the cell's energy in eV above its own minimum, of C_N–C_N(+3) | of C_N–C_N(+2). Brackets mark a point that the curve leaves out, as one charge's electrons are changing their state there or before it, and a dash one that wasn't obtained.", "points": ["-0.71 | -3.58 | 2.686 | –", "-0.58 | -2.90 | 1.470 | –", "-0.42 | -2.13 | 0.650 | (2.063)", "-0.28 | -1.42 | 0.245 | 1.507", "0.00 | 0.00 | 0.000 | 0.849", "0.17 | 0.84 | 0.053 | 0.616", "0.33 | 1.68 | 0.181 | 0.440", "0.50 | 2.52 | 0.350 | 0.292", "0.67 | 3.36 | 0.539 | 0.159", "0.83 | 4.20 | 0.743 | 0.050", "1.00 | 5.04 | 0.982 | 0.000", "1.30 | 6.54 | 1.771 | 0.366", "1.36 | 6.87 | 2.105 | 0.625", "1.49 | 7.49 | 3.083 | 1.478", "1.59 | 7.99 | 4.392 | 2.700"]}, "host_crystal": {"primitive_cell_Å": ["3.1071 0.0000 0.0000", "-1.5536 2.6908 0.0000", "0.0000 0.0000 4.9789"], "supercell_matrix": [[-4, 0, 0], [1, -2, 2], [2, 5, 0]], "nearest_image_Å": 12.4, "means_over_directions_in_r²SCAN": {"optical_permittivity": 4.24, "static_permittivity": 8.23, "mean_longitudinal_optical_phonon_meV": 113}, "masses_of_one_band_and_valley_in_HSE06": {"electron": {"density_of_states": 0.3, "harmonic_mean": 0.3}, "hole": {"density_of_states": 1.6, "harmonic_mean": 0.64}}}, "notes_on_the_results": {"notes_with_values_in_HSE06_unless_they_name_another_method": ["In C_N–C_N(+3), C has left its site.", "This C_N–C_N(+2) lies 0.18 eV above the lowest that was found at that charge, and so is metastable. The level between the two charges' lowest states is at 1.04 eV from the valence band's edge.", "In C_N–C_N(+2), C has left its site.", "At the other charge's structure C_N–C_N(+2) has a lower electronic state than the one whose values are given: by 0.15 eV in HSE06 (net spin 2 μB), 0.23 eV in DD-r²SCAN (net spin 2 μB), 0.10 eV in HISS (net spin 0 μB) and 0.25 eV in r²SCAN (net spin 2 μB).", "In HSE06, DD-r²SCAN, HISS and r²SCAN the charge correction of C_N–C_N(+3) is large or fits poorly, so the level is less sure.", "In HSE06, DD-r²SCAN, HISS and r²SCAN an atom moves by over 0.6 Å, so one straight vibration describes the change only roughly."]}, "run_times": ["HSE06 relaxation and search for lower electronic states in our DFT code, 4 runs (160 atoms): 18 to 27 s each on one H100.", "HSE06 in our DFT code: both charges' relaxations, the points of both curves, and the searches for lower electronic states (160 atoms): 138 s on one H100.", "HSE06 relaxation of the perfect supercell, and band edges in the primitive cell, in our DFT code (160 atoms): 16 s on one H200.", "HSE06 electron–phonon couplings with the band edges in our DFT code (160 atoms): 92 s on one H100.", "DD-r²SCAN in our DFT code: both charges' relaxations, the points of both curves, and the searches for lower electronic states (160 atoms): 223 s on one H100.", "DD-r²SCAN relaxation of the perfect supercell, and band edges in the primitive cell, in our DFT code (160 atoms): 17 s on one H200.", "HISS in our DFT code: both charges' relaxations, the points of both curves, and the searches for lower electronic states (160 atoms): 222 s on one H100.", "HISS relaxation of the perfect supercell, and band edges in the primitive cell, in our DFT code (160 atoms): 34 s on one H200.", "r²SCAN in our DFT code: both charges' relaxations, the points of both curves, and the searches for lower electronic states (160 atoms): 549 s on 32 vCPUs (Intel Xeon 6975P-C).", "r²SCAN relaxation of the perfect supercell, and band edges in the primitive cell, in our DFT code (160 atoms): 12 s on one H200."]}